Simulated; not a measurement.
{"formula": "NaZnSiO3(OH)", "space_group": "P2_12_12_1", "property": "lattice thermal conductivity", "of": {"temperature_K": 600}, "method": {"name": "the phonons' Boltzmann equation with three-phonon, four-phonon and isotope scattering, and wave-like tunnelling between branches, on forces from r²SCAN", "program": "The DFT code, phono3py 4.13 and FourPhonon 1.3, with our own scripts for the force constants", "known_error": "In our tests near 300 K, some in PBEsol, crystals that were too anharmonic for this method or had imaginary modes came out at 0.3 to 4 times the measured value."}, "notes": ["The crystal is taken as perfectly ordered, and any mixing of its elements on one kind of site, as in a solid solution, would usually lower the conductivity, and greatly if their masses differ widely.", "An element's sites are numbered in the order in which the structure lists them.", "Wavevectors q are in the reciprocal axes of the conventional cell.", "The remaining notes are on the crystal's structure and ground state.", "The gap in r²SCAN is typically 20 to 30% too narrow, by our tests."], "caution": "Some of these results are doubtful; see the notes after them.", "values": {"conductivity_W_per_m_K": null}, "structure": {"cell": {"a": 5.143, "b": 7.648, "c": 9.359}, "sites": [["Na", "4a", 0.0263, 0.2085, 0.3342], ["Zn", "4a", 0.0224, 0.1102, 0.9897], ["H", "4a", 0.0252, 0.2815, 0.6232], ["Si", "4a", 0.0111, 0.4853, 0.8386], ["O", "4a", 0.0815, 0.9625, 0.8263], ["O", "4a", 0.107, 0.1683, 0.5912], ["O", "4a", 0.1321, 0.832, 0.5691], ["O", "4a", 0.1752, 0.5187, 0.3501]], "relaxed_in": "r²SCAN", "starting_structure": "a calculated one from the Materials Project"}, "ground_state": {"method": "r²SCAN", "program": "dft", "energy_above_hull_meV_per_atom": 0, "magnetic_order": "none"}, "notes_on_the_results": {"notes": ["The conductivity isn't settled, since at 600 K the calculated widths of its phonons are on average 9.6% of their frequencies, and we trust this perturbation theory only up to 8%. Without four-phonon scattering, whose calculated rates are unsure once they are so high, the mean width would be 5.4%. The fitted force constants give no imaginary phonon.", "The solution itself came to 1.32 W/(m K), as a mean over directions. That and the figures below may be far off, and count as no values. In our tests, crystals that were too anharmonic mostly came out at 0.4 to 0.9 times their measured conductivities, but CuI at 4 times. The force constants were fitted to the forces in 70 randomly displaced supercells, with Born charges found by perturbation theory with r²SCAN.", "By direction, the solution came to 1.41 W/(m K) along a, 1.30 along b and 1.25 along c.", "The heat capacity is 3.02 MJ/(m³ K). In displacements as large as classical thermal motion's, the cubic forces are 25% of the harmonic ones. The strongest bonds set that figure, which says little of a loosely held atom. Over all the modes, most of which carry little heat, the phonons' widths are on average 9.6% of their frequencies, and would be 5.4% without four-phonon scattering. Four-phonon collisions make 20% of the scattering of those that carry the heat.", "Half of the heat is carried by phonons below 56 cm⁻¹, and nine tenths below 121, in a spectrum that reaches 2924 and whose widest gap runs from 1236 to 2815. Half is carried by free paths of over 7.4 nm, in modes that hold 0.52% of the heat capacity. Half is carried by phonons that are faster than 2.9 km/s, and half by those that live longer than 2.3 ps. These medians follow whichever modes still carry the heat, so more scattering can raise them.", "By frequency, in steps of 25 cm⁻¹ from zero, the shares of the heat are 7, 36, 33, 11, 4, 2, 1, 1, 1 and 0%, with 5% above 250. By branch, counted from the lowest at each wavevector, the first 6 carry 25, 34, 17, 5, 3 and 1%, and the other 90 together 14%.", "These are the 8 modes with the largest shares of the heat on this mesh of 175 wavevectors, each with its number of equivalent wavevectors, its frequency, speed and lifetime, and their joint share: branch 2 at q = (1/7, 1/5, 1/5), ×8, 48 cm⁻¹, 3.1 km/s, 5.2 ps, 5.7%; branch 2 at q = (1/7, 1/5, 0), ×4, 43 cm⁻¹, 3.2 km/s, 6.6 ps, 4.4%; branch 3 at q = (1/7, 0, 0), ×2, 56 cm⁻¹, 5.7 km/s, 2.8 ps, 3.9%; branch 1 at q = (0, 0, 1/5), ×2, 20 cm⁻¹, 3.2 km/s, 12 ps, 3.6%; branch 2 at q = (1/7, 0, 0), ×2, 30 cm⁻¹, 3.1 km/s, 8.7 ps, 3.5%; branch 3 at q = (1/7, 0, 1/5), ×4, 67 cm⁻¹, 5.0 km/s, 2.2 ps, 3.5%; branch 1 at q = (1/7, 1/5, 0), ×4, 39 cm⁻¹, 2.9 km/s, 5.6 ps, 3.1%; branch 2 at q = (0, 0, 1/5), ×2, 25 cm⁻¹, 3.0 km/s, 10 ps, 2.7%. The modes nearest Γ also stand for the longer waves that the mesh misses, so their shares, and those of the lowest frequencies, depend on the mesh. The four-phonon rates are sampled at random, so the lifetime and share of a mode that is scattered mostly that way can be far off.", "It would be 16% higher without four-phonon scattering, the same with one isotope of each element, and the same by relaxation times, which treat every collision as resisting the flow. Tunnelling between modes gives 50% of it, or 0.66 W/(m K), which is left out of the shares of the heat above. Our own correction for the longest sound waves, which phono3py's mesh samples poorly, gives 9% of the conductivity. In grains of 100 nm, whose walls scatter every phonon, it is 1.25 W/(m K), or 95% as much. That includes 0.66 W/(m K) of tunnelling, which was calculated again with the walls' scattering added to the modes' widths. Of the heat in those grains, tunnelling aside, half is carried below 58 cm⁻¹ and nine tenths below 134, and the lowest three branches carry 74%. With tunnelling, the conductivity within such a grain is 1.32 W/(m K) along a, 1.25 along b and 1.18 along c. Tunnelling isn't calculated again for the mean values without four-phonon scattering and with one isotope of each element, but is held at 0.66 W/(m K).", "By the fitted force constants, the lowest optical mode at Γ is 67 cm⁻¹, moving the atoms mostly along a, with 41% of its kinetic energy on O (23% on O3), 40% on Zn and 14% on Si; and the lowest mode of the waves that double the cell, at q = (0, 0, 1/2), is 49 cm⁻¹, moving the atoms mostly along a, with 40% of its kinetic energy on Zn, 36% on O (14% on O3) and 14% on Si. A mode can be low because its atoms are heavy, so these shares needn't show which atom is held most loosely.", "At 600 K its phonons are strongly damped. Heat then also shifts their frequencies, which is left out, and can change the value by a third or more. Hydrogen's zero-point motion is large, and its effect on the force constants is left out. In our test, r²SCAN gave LiH 1.5 times its measured conductivity, and NaH 3 times a pressed pellet's.", "A separate calculation of its harmonic spectrum, by frozen waves, found no imaginary mode at its own wavevectors."]}, "run_times": {"this_property": ["Drawing of randomly displaced supercells: 5 s on 4 vCPUs (AMD EPYC).", "r²SCAN single point, 74 runs: from 8 s (96 atoms, 4 k-points) to 40 s (160 atoms, 4 k-points) on 16 vCPUs, summing to 18 min.", "r²SCAN DFPT permittivity and Born charges with their ground state (32 atoms, 45 k-points, further k-points of its own for the field's response): 27 s on 16 vCPUs (AMD EPYC).", "phono3py and FourPhonon, phonon Boltzmann transport with three-phonon scattering and randomly sampled four-phonon processes, after a fit of force constants to given forces (32 atoms, 175 three-phonon q-points): 12 min on 16 vCPUs (AMD EPYC).", "Together these used 8.0 vCPU-hours."]}}